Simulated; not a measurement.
{"formula": "Ni2Rh3Cu", "space_group": "C2/c", "property": "magnetic ground state among collinear orders", "method": {"name": "r²SCAN", "program": "dft", "known_error": "On metals of V to Ni other than oxides and halides in our tests, it told rightly whether a magnet has a net moment or is an antiferromagnet in 82 of 96, made strong magnets' net moments 14% too large on average, and gave moments to 13 of 22 that have no magnetic order. Its competing phases and elements may have used any of our builds. Put on one zero, their energies agreed within 0.13 meV per atom in nine of ten, but about one magnetic run in fifty ended in another state."}, "notes": ["The moments are spins alone, and a site's is that within a sphere whose radius is about 0.4 of its atom's shortest bond.", "A label such as Rh1 counts that element's sites, in the structure's order.", "Moments that are too large can reverse the polarisation's sign, as they do in iron.", "In our tests r²SCAN made most magnetic metals' net moments too large, a few by over half. A weak moment can be several times too large, and even a large one may not be real."], "caution": "Some of these results are doubtful; see the notes after them.", "structure": {"cell": {"a": 12.849, "b": 5.187, "c": 4.526, "beta": 89.56}, "sites": [["Ni", "8f", 0.1684, 0.1232, 0.0816], ["Rh", "4e", 0, 0.3739, 0.25], ["Rh", "8f", 0.1684, 0.3709, 0.5878], ["Cu", "4e", 0, 0.8847, 0.25]], "relaxed_in": "r²SCAN", "starting_structure": "a calculated one from the Alexandria database"}, "values": {"magnetic_order": "ferromagnetic", "kind_of_order_is_decided_in_this_method": true, "net_moment_μB_per_formula_unit": 4.0, "magnetisation_T": 0.62, "site_moments_μB": {"Ni": 0.93, "Rh1": 0.73, "Rh2": 0.73, "Cu": 0.13}, "spin_polarisation_at_fermi_level_percent": -35, "list_of_orders": [{"order": "parallel spins", "energy_meV_per_magnetic_atom": 0}, {"order": "spins opposed in all of the Ni–Ni pairs at 2.58 Å, none at 2.60 Å and none at 5.29 Å (0.5 μB on Ni and 0.4 μB on only 1/3 of the Rh)", "energy_meV_per_magnetic_atom": 25}, {"order": "spins opposed in 1/4 of the Ni–Rh2 pairs at 2.58 Å, half of the Ni–Ni pairs at 2.58 Å, half at 2.60 Å and none at 5.29 Å (0.5 μB on Ni and 0.3 μB on only 1/3 of the Rh)", "energy_meV_per_magnetic_atom": 26}]}, "ground_state": {"method": "r²SCAN", "program": "dft", "energy_above_hull_meV_per_atom": 60}, "notes_on_the_results": {"notes": ["By their coarse meshes of k-points, the list's energies can be several meV off.", "The polarisation is averaged over about 0.1 eV, and is negative since it favours the minority spin.", "This is the lowest state found from 20 collinear starts. The list's distances and energies, per Ni or Rh atom, are from rougher runs with fewer k-points, on the structure relaxed from parallel spins. With the two compared states relaxed and with the full k-points, the best other state lies 21 meV per Ni or Rh atom higher. The list leaves out further states, from +26 up.", "The ground state leaves out spin–orbit coupling, which is strong on Rh, and can change or remove the moments, and with them the order and any gap."]}}